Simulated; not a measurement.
{"formula": "Bi14MoO24", "space_group": "I4/m", "property": "band gap", "method": {"name": "HSE06, without phonons or spin–orbit coupling, but for the values that name the coupling", "program": "dft", "known_error": "In our tests on 27 semiconductors to which it gave under 1 eV, HSE06 missed the measured gap by 0.2 eV on average."}, "notes": ["HSE06's band edges were sought on its k-mesh, at points where the ground state's bands lie at or near their edges, and where its own levels pointed to a narrower gap. So a place that symmetry doesn't fix is usually taken from those bands, and is only rough.", "The change that spin–orbit coupling makes to the gap is from HSE06 made self-consistent with it.", "Coordinates of k are in the reciprocal axes of the conventional cell."], "caution": "The crystal's structure or ground state is in some doubt; see the notes after the results.", "structure": {"cell": {"a": 8.642, "c": 17.093}, "sites": [["Bi", "4e", 0, 0, 0.3444], ["Bi", "8h", 0.2033, 0.4394, 0], ["Bi", "16i", 0.1094, 0.7046, 0.1678], ["Mo", "2a", 0, 0, 0], ["O", "8g", 0, 0.5, 0.1209], ["O", "8h", 0.0491, 0.2067, 0], ["O", "16i", 0.0809, 0.2541, 0.2538], ["O", "16i", 0.1381, 0.177, 0.418]], "relaxed_in": "r²SCAN", "starting_structure": "a calculated one from the Materials Project"}, "values": {"band_gap_eV": 0.61, "gap_type": "indirect", "valence_top_at": "near k = (0, 0, 0.55)", "conduction_bottom_at": "Γ", "least_direct_gap_eV": 0.67, "least_direct_gap_at": "Γ", "band_gap_with_spin_orbit_eV": 0.64, "least_direct_gap_with_spin_orbit_eV": 0.69}, "ground_state": {"method": "r²SCAN", "program": "dft", "energy_above_hull_meV_per_atom": 110, "band_gap_eV": 0.27, "band_gap_with_spin_orbit_eV": 0.28, "magnetic_order": "none"}, "notes_on_the_results": {"notes": ["At their nearest, the two edges' k-points lie 0.20 Å⁻¹ apart.", "The coupling changes the ground state's gap by at most a third, and on average narrows its direct gaps by under a third of the least one, so the bands are taken not to be inverted by it.", "The remaining notes are on the crystal's structure and ground state.", "The crystal lies 110 meV per atom above another structure of this formula, one from the Materials Project in space group P1.", "The ground state's band edges weren't searched for again with spin–orbit coupling, so its gap with that may be too wide."]}, "run_times": {"this_property": ["HSE06 single point with band energies, 4 runs (39 atoms): from 50 s (16 k-points, bands at 3 k-points) to 82 s (32 k-points, bands at 5 k-points) on 32 vCPUs (Intel Xeon), summing to 4.4 min.", "HSE06 single point with band energies, 2 runs (39 atoms, 9 k-points): 30 s (bands at 7 k-points) and 45 s (bands at 3 k-points) on 16 vCPUs.", "HSE06 single point (39 atoms, 32 k-points): 1.7 min on 32 vCPUs (Intel Xeon).", "HSE06 single point, 2 runs (39 atoms): 19 s (9 k-points) and 39 s (16 k-points) on 16 vCPUs (AMD EPYC).", "HSE06+SOC single point with band energies, 2 runs (39 atoms, 16 k-points): 8.7 min (bands at 1 k-point) and 11 min (bands at 3 k-points) on 32 vCPUs (Intel Xeon).", "Together these used 14 vCPU-hours."]}}